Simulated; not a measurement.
{"formula": "GdPt", "space_group": "Pnma", "property": "relaxed structure and ground state", "method": {"name": "LDA", "program": "dft", "in_general": "The crystal is relaxed with density functional theory in a plane-wave PAW code, using LDA, the local density approximation, with spin. DFT starts from a learned potential's guess (PET-MAD or PET-OMat) where that lies near the starting structure, and from the starting structure too where the guess goes far. A few collinear magnetic orders are tried wherever a moment survives, and the relaxation keeps the starting symmetry unless such an order lowers it. All this is at 0 K, for perfectly ordered crystals, without zero-point energy, spin–orbit coupling, a Hubbard U or long-range dispersion forces.", "caveats": ["Its PAW files were made for PBE, and in tests two programs' LDA formation energies typically differed by 0.01 eV per atom, and by 0.02 in oxides."]}, "structure": {"cell": {"a": 6.958, "b": 4.435, "c": 5.504}, "sites": [["Gd", "4c", 0.182, 0.25, 0.1412], ["Pt", "4c", 0.0436, 0.25, 0.6554]], "relaxed_in": "LDA", "starting_structure": "a measured one from the Crystallography Open Database", "before_relaxation": {"space_group": "Pnma", "cell": {"a": 7.164, "b": 4.458, "c": 5.574}, "sites": [["Gd", "4c", 0.185, 0.25, 0.144], ["Pt", "4c", 0.04, 0.25, 0.653]]}}, "values": {"volume_Å3_per_atom": 21.23, "density_g_per_cm3": 13.78, "formation_energy_eV_per_atom": -1.206, "band_gap_eV": 0.0, "magnetic_order": "antiferromagnetic", "net_spin_moment_μB_per_formula_unit": 0.0, "largest_atomic_spin_moment_μB": 6.92}, "measured": ["Measured at an unlisted temperature: a = 7.164 Å, b = 4.458 Å and c = 5.574 Å (Acta Crystallographica 14, 946, 1961; COD 2310168). The relaxed volume is 4.6% smaller. In the measured cell, the relaxed fractional coordinates put every atom within 0.03 Å of its measured place."], "notes_on_the_results": {"notes": ["Relaxed GdPt: space group Pnma, 8 atoms in the primitive cell, 21.23 Å³ per atom, 13.78 g/cm³", "Neighbours: Gd has 7 Pt at 2.84 to 3.00 Å and 8 Gd (4 at 3.66, 2 at 3.68 and 2 at 3.71 Å). Pt has 7 Gd at 2.84 to 3.00 Å and 2 Pt at 2.87 Å.", "Formation energy: −1.206 eV per atom, from hcp Gd (space group P6_3/mmc, antiferromagnetic in LDA, unlike the real metal) and fcc Pt (space group Fm-3m).", "Magnetism: undecided, since the lowest states are too close to rank with confidence. One has a net moment of 3.5 μB per formula unit, and the results here are for another, which is antiferromagnetic, with no net moment. Spins are opposed in half of the Gd–Gd pairs at 3.66 Å and in all at 3.68 Å. The moments within atomic spheres, whose radii are about 0.4 of each atom's shortest bond and so grow with it, are Gd ±6.92 μB.", "This is the lowest state found from 14 collinear starts. On the structure relaxed from parallel spins, rougher runs with fewer k-points give the states these energies in meV per Gd, by the share of Gd–Gd pairs that are opposed: this order (half at 3.66 Å, all at 3.68 Å, half at 3.71 Å, none at 5.50 Å and all at 5.54 Å), −0.5; half at 3.66 Å, half at 3.68 Å, all at 3.71 Å, all at 5.50 Å and half at 5.54 Å, −0.4; parallel, 0; half at 3.66 Å, all at 3.68 Å, half at 3.71 Å, all at 5.50 Å and none at 5.54 Å, 0.0; all at 3.66 Å, none at 3.68 Å, all at 3.71 Å, none at 5.50 Å and none at 5.54 Å, +1.3. With the full k-points, and relaxed only where that promised a gain, this state lies 2.2 meV per Gd below parallel spins. Relaxing this order promised next to no gain, so its structure is the one to which the parallel start relaxed. The list leaves out further states, from +0.4 up.", "Band gap (LDA): none, so it is a metal. The density of states at the Fermi level, averaged over about 0.1 eV, is 0.61 per eV per atom."]}, "run_times": {"this_calculation": ["LDA single point, 10 runs (spin-polarised): from 10 s (8 atoms, 48 k-points) to 38 s (16 atoms, 96 k-points, light settings) on 4 vCPUs (AMD EPYC), summing to 3.1 min.", "LDA single point, 10 runs (spin-polarised): from 9 s (16 atoms, 96 k-points, light settings) to 41 s (16 atoms, 280 k-points) on 16 vCPUs, summing to 3.0 min.", "LDA relaxation (8 atoms, 240 k-points, spin-polarised, 7 steps): 14 s on 16 vCPUs (AMD EPYC).", "LDA single point with band energies (16 atoms, 280 k-points, bands at 216 k-points, spin-polarised): 62 s on 16 vCPUs (AMD EPYC).", "Together these used 82 vCPU-minutes."]}}